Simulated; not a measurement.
{"formula": "Ba3ScSb3", "space_group": "P2_1/c", "property": "Bader charges", "method": {"name": "r²SCAN+rVV10, with Bader's analysis of the density", "program": "our DFT code", "known_error": "In our tests on over 100 crystals, our DFT code's and VASP's mean charges of an element differed by 0.01 e in the median, and by about 0.3 e at most, in perchlorates, where our DFT code's match a calculation with all the electrons."}, "notes": ["Sites are numbered by element in the order of the structure's list, and are given only where an element's atoms differ by 0.05 e or more.", "A Bader charge is not an oxidation state: in a salt it's usually smaller, and in an alloy it also counts how the atoms share the space.", "Our own script averages the atoms' charges, and gives any maximum of the density on a bond between two like atoms of a non-metal or metalloid to those atoms.", "The values leave out spin–orbit coupling.", "The remaining notes are on the crystal's structure and ground state.", "The gap in r²SCAN+rVV10 is typically 20 to 30% too narrow, by our tests."], "structure": {"cell": {"a": 9.746, "b": 8.628, "c": 13.705, "beta": 99.29}, "sites": [["Ba", "4e", 0.0961, 0.2357, 0.0835], ["Ba", "4e", 0.2156, 0.7381, 0.2232], ["Ba", "4e", 0.4028, 0.178, 0.8808], ["Sc", "4e", 0.3234, 0.5806, 0.9616], ["Sb", "4e", 0.1054, 0.074, 0.3415], ["Sb", "4e", 0.2462, 0.6113, 0.4932], ["Sb", "4e", 0.4367, 0.0774, 0.6385]], "relaxed_in": "r²SCAN+rVV10", "starting_structure": "a calculated one from the Alexandria database"}, "values": {"mean_charges_e": {"Ba": 1.32, "Sc": 1.51, "Sb": -1.82}, "charges_of_unlike_sites_e": {"Ba1": 1.35, "Ba2": 1.31, "Ba3": 1.3}, "mean_basin_volumes_Å3": {"Ba": 31.9, "Sc": 13.6, "Sb": 58.4}}, "ground_state": {"method": "r²SCAN+rVV10", "program": "our DFT code", "energy_above_hull_meV_per_atom": 0, "magnetic_order": "none"}, "run_times": {"this_property": ["Our DFT code, r²SCAN+rVV10 single point with Bader charges (28 atoms, 36 k-points): 44 s on 16 vCPUs (AMD EPYC)."]}}